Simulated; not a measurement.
{"material": "amorphous Sr₀.₈Ga₀.₂O₁.₁ on 4H-SiC", "family": "amorphous insulators on GaN and silicon carbide", "design": {"channel": "4H-SiC", "host": "Sr", "guest": "Ga", "share": 0.2, "nitrogen": 0}, "what": "one periodic stack of amorphous Sr₀.₈Ga₀.₂O₁.₁ and 4H-SiC(0001), with two interfaces", "formula": "Ga10Sr40C120H24O67Si120", "method": "Quenched from the melt with the learned potential PET-MAD, and partly relaxed in r²SCAN with the channel's inner planes held. The barriers use this stack's line-up, HSE06 edges for the channel, and dielectric-dependent PBE0 edges for the vibrating glass. The channel is two mirrored halves, whose backs are capped with hydrogen and face each other across a gap.", "check_against_measurements": {"summary": "Barriers for holes were compared with 18 photoemission values from three groups, mostly of simple oxides on GaN. A change of insulator within one group's values was 0.63 eV off, against 1.03 eV for predicting no change, but among the metal oxides alone it was hardly better than predicting no change. Barriers for electrons failed the same check (1.6 eV off, no better than no change), and oxynitrides, the interface's own dipole and the other properties are unchecked.", "properties": {"barrier for holes": {"bar": "missed, with an error in a change of 0.63 eV, where 0.5 was allowed and predicting no change gives 1.03", "least_change_taken_as_resolved": "0.65 eV"}}, "failed": {"barrier for electrons": "an error in a change of 1.63 eV, against a bar of 0.50 and 1.60 for predicting no change"}}, "known_limit": "Against 12 measured cases on GaN and SiC, ten of this method's conduction edges were within about 0.8 eV, as often high as low. MgO's was about 3 eV too low, and that of an oxide of Al and Ti 1.5 eV too high. So a change in the barrier for electrons between insulators was no better than predicting none.", "caveats": ["By our own rule, a cell is partly crystallised if its cations' strongest Bragg peak is over half a perfect crystal's. Glassy ones have 0.15 to 0.4 of it, and some lie between.", "The hybrid's gaps of these glasses can miss those of real films by about 2 eV either way. Silica's is 9.9 eV against a measured 8.9 (Afanas'ev and Stesmans, 2000), and MgO's barriers on GaN are 2.3 eV for holes and 0.1 for electrons, against a measured 1.2 and 2.8 (Supardan and colleagues, 2019)."], "quench_ps": 13.8, "partly_crystallised": false, "strongest_bragg_peak_of_the_cations": 0.168, "barriers_ev": {"electrons": -0.176, "holes": 1.834}, "r2scan_gap_at_one_k_point_ev": 1.923, "largest_force_left_ev_angstrom": 0.106, "structure_from_learned_potential": {"lattice_angstrom": [[9.228, 5.328, 0.0], [-9.228, 5.328, 0.0], [0.0, 0.0, 50.939]], "sites_fractional": [["Si", 0.0012, 0.5039, 0.5397], ["Si", 0.1719, 0.8344, 0.5395], ["Si", 0.9995, 0.9978, 0.5403], ["Si", 0.1675, 0.3313, 0.5389], ["Si", 0.3392, 0.6703, 0.5397], ["Si", 0.3378, 0.1711, 0.539], ["Si", 0.4997, 0.5011, 0.5365], ["Si", 0.6695, 0.8376, 0.5381], ["Si", 0.5018, 0.0014, 0.538], ["Si", 0.6617, 0.3305, 0.5376], ["Si", 0.8329, 0.6665, 0.5291], ["Si", 0.8352, 0.1695, 0.5387], ["C", 0.1693, 0.6676, 0.5266], ["C", 0.3352, 0.0022, 0.5264], ["C", 0.1665, 0.1635, 0.5265], ["C", 0.3332, 0.5012, 0.5258], ["C", 0.503, 0.8353, 0.5256], ["C", 0.5003, 0.3352, 0.5247], ["C", 0.6671, 0.6705, 0.525], ["C", 0.8363, 0.0025, 0.5263], ["C", 0.6682, 0.1679, 0.5255], ["C", 0.8322, 0.498, 0.5256], ["C", 0.0026, 0.8332, 0.5259], ["C", 0.0007, 0.3362, 0.5267], ["Si", 0.1677, 0.6666, 0.4893], ["Si", 0.3337, 0.0003, 0.4891], ["Si", 0.1664, 0.1661, 0.4893], ["Si", 0.3324, 0.4999, 0.4889], ["Si", 0.5002, 0.8338, 0.4887], ["Si", 0.499, 0.3327, 0.4882], ["Si", 0.6658, 0.6677, 0.4874], ["Si", 0.8341, 0.0013, 0.489], ["Si", 0.6666, 0.1663, 0.4886], ["Si", 0.8334, 0.4986, 0.4878], ["Si", 0.0018, 0.8346, 0.4881], ["Si", 0.0004, 0.3339, 0.4892], ["C", 0.1667, 0.5, 0.4763], ["C", 0.3333, 0.8333, 0.4763], ["C", 0.1667, 1.0, 0.4763], ["C", 0.3333, 0.3333, 0.4763], ["C", 0.5, 0.6667, 0.4763], ["C", 0.5, 0.1667, 0.4763], ["C", 0.6667, 0.5, 0.4763], ["C", 0.8333, 0.8333, 0.4763], ["C", 0.6667, 1.0, 0.4763], ["C", 0.8333, 0.3333, 0.4763], ["C", 0.0, 0.6667, 0.4763], ["C", 0.0, 0.1667, 0.4763], ["Si", 0.1667, 0.5, 0.4391], ["Si", 0.3333, 0.8333, 0.4391], ["Si", 0.1667, 1.0, 0.4391], ["Si", 0.3333, 0.3333, 0.4391], ["Si", 0.5, 0.6667, 0.4391], ["Si", 0.5, 0.1667, 0.4391], ["Si", 0.6667, 0.5, 0.4391], ["Si", 0.8333, 0.8333, 0.4391], ["Si", 0.6667, 1.0, 0.4391], ["Si", 0.8333, 0.3333, 0.4391], ["Si", 0.0, 0.6667, 0.4391], ["Si", 0.0, 0.1667, 0.4391], ["C", 0.1667, 0.6667, 0.4267], ["C", 0.3333, 0.0, 0.4267], ["C", 0.1667, 0.1667, 0.4267], ["C", 0.3333, 0.5, 0.4267], ["C", 0.5, 0.8333, 0.4267], ["C", 0.5, 0.3333, 0.4267], ["C", 0.6667, 0.6667, 0.4267], ["C", 0.8333, 0.0, 0.4267], ["C", 0.6667, 0.1667, 0.4267], ["C", 0.8333, 0.5, 0.4267], ["C", 0.0, 0.8333, 0.4267], ["C", 0.0, 0.3333, 0.4267], ["Si", 0.1667, 0.6667, 0.3897], ["Si", 0.3333, 0.0, 0.3897], ["Si", 0.1667, 0.1667, 0.3897], ["Si", 0.3333, 0.5, 0.3897], ["Si", 0.5, 0.8333, 0.3897], ["Si", 0.5, 0.3333, 0.3897], ["Si", 0.6667, 0.6667, 0.3897], ["Si", 0.8333, 0.0, 0.3897], ["Si", 0.6667, 0.1667, 0.3897], ["Si", 0.8333, 0.5, 0.3897], ["Si", 0.0, 0.8333, 0.3897], ["Si", 0.0, 0.3333, 0.3897], ["C", 1.0, 0.5, 0.3774], ["C", 0.1667, 0.8333, 0.3774], ["C", 0.0, 0.0, 0.3774], ["C", 0.1667, 0.3333, 0.3774], ["C", 0.3333, 0.6667, 0.3774], ["C", 0.3333, 0.1667, 0.3774], ["C", 0.5, 0.5, 0.3774], ["C", 0.6667, 0.8333, 0.3774], ["C", 0.5, 1.0, 0.3774], ["C", 0.6667, 0.3333, 0.3774], ["C", 0.8333, 0.6667, 0.3774], ["C", 0.8333, 0.1667, 0.3774], ["Si", 1.0, 0.5, 0.3403], ["Si", 0.1667, 0.8333, 0.3403], ["Si", 0.0, 0.0, 0.3403], ["Si", 0.1667, 0.3333, 0.3403], ["Si", 0.3333, 0.6667, 0.3403], ["Si", 0.3333, 0.1667, 0.3403], ["Si", 0.5, 0.5, 0.3403], ["Si", 0.6667, 0.8333, 0.3403], ["Si", 0.5, 1.0, 0.3403], ["Si", 0.6667, 0.3333, 0.3403], ["Si", 0.8333, 0.6667, 0.3403], ["Si", 0.8333, 0.1667, 0.3403], ["C", 0.1667, 0.6667, 0.3279], ["C", 0.3333, 0.0, 0.3279], ["C", 0.1667, 0.1667, 0.3279], ["C", 0.3333, 0.5, 0.3279], ["C", 0.5, 0.8333, 0.3279], ["C", 0.5, 0.3333, 0.3279], ["C", 0.6667, 0.6667, 0.3279], ["C", 0.8333, 0.0, 0.3279], ["C", 0.6667, 0.1667, 0.3279], ["C", 0.8333, 0.5, 0.3279], ["C", 0.0, 0.8333, 0.3279], ["C", 0.0, 0.3333, 0.3279], ["H", 0.1667, 0.6667, 0.3069], ["H", 0.3333, 0.0, 0.3069], ["H", 0.1667, 0.1667, 0.3069], ["H", 0.3333, 0.5, 0.3069], ["H", 0.5, 0.8333, 0.3069], ["H", 0.5, 0.3333, 0.3069], ["H", 0.6667, 0.6667, 0.3069], ["H", 0.8333, 0.0, 0.3069], ["H", 0.6667, 0.1667, 0.3069], ["H", 0.8333, 0.5, 0.3069], ["H", 0.0, 0.8333, 0.3069], ["H", 0.0, 0.3333, 0.3069], ["Si", 0.0003, 0.5026, 0.9998], ["Si", 0.1694, 0.8353, 0.9976], ["Si", 0.003, 0.0019, 0.0011], ["Si", 0.1683, 0.3357, 0.0005], ["Si", 0.3403, 0.6698, 0.9995], ["Si", 0.3333, 0.1702, 0.9977], ["Si", 0.5036, 0.5042, 0.9993], ["Si", 0.6716, 0.8422, 0.0018], ["Si", 0.4996, 0.003, 0.0005], ["Si", 0.668, 0.3372, 0.0], ["Si", 0.8365, 0.6713, 0.9996], ["Si", 0.8353, 0.1712, 0.0023], ["C", 0.1708, 0.6685, 0.0111], ["C", 0.3336, 0.0033, 0.0114], ["C", 0.1688, 0.1697, 0.0124], ["C", 0.3359, 0.5018, 0.0119], ["C", 0.5023, 0.8373, 0.0128], ["C", 0.5009, 0.3365, 0.0114], ["C", 0.669, 0.6721, 0.0118], ["C", 0.8369, 0.0048, 0.0134], ["C", 0.6674, 0.1698, 0.0125], ["C", 0.8344, 0.5033, 0.0125], ["C", 0.0031, 0.8352, 0.012], ["C", 0.0021, 0.3371, 0.0126], ["Si", 0.1675, 0.6673, 0.0488], ["Si", 0.3328, 0.0005, 0.0488], ["Si", 0.1676, 0.1672, 0.0494], ["Si", 0.3337, 0.5001, 0.0493], ["Si", 0.4998, 0.8337, 0.0497], ["Si", 0.4997, 0.3337, 0.0489], ["Si", 0.667, 0.6673, 0.0493], ["Si", 0.8339, 0.0006, 0.0502], ["Si", 0.6665, 0.1673, 0.0497], ["Si", 0.8335, 0.5007, 0.0494], ["Si", 0.0009, 0.8335, 0.0491], ["Si", 0.0005, 0.3342, 0.0497], ["C", 0.1667, 0.5, 0.0617], ["C", 0.3333, 0.8333, 0.0617], ["C", 0.1667, 1.0, 0.0617], ["C", 0.3333, 0.3333, 0.0617], ["C", 0.5, 0.6667, 0.0617], ["C", 0.5, 0.1667, 0.0617], ["C", 0.6667, 0.5, 0.0617], ["C", 0.8333, 0.8333, 0.0617], ["C", 0.6667, 1.0, 0.0617], ["C", 0.8333, 0.3333, 0.0617], ["C", 0.0, 0.6667, 0.0617], ["C", 0.0, 0.1667, 0.0617], ["Si", 0.1667, 0.5, 0.0989], ["Si", 0.3333, 0.8333, 0.0989], ["Si", 0.1667, 1.0, 0.0989], ["Si", 0.3333, 0.3333, 0.0989], ["Si", 0.5, 0.6667, 0.0989], ["Si", 0.5, 0.1667, 0.0989], ["Si", 0.6667, 0.5, 0.0989], ["Si", 0.8333, 0.8333, 0.0989], ["Si", 0.6667, 1.0, 0.0989], ["Si", 0.8333, 0.3333, 0.0989], ["Si", 0.0, 0.6667, 0.0989], ["Si", 0.0, 0.1667, 0.0989], ["C", 0.1667, 0.6667, 0.1112], ["C", 0.3333, 0.0, 0.1112], ["C", 0.1667, 0.1667, 0.1112], ["C", 0.3333, 0.5, 0.1112], ["C", 0.5, 0.8333, 0.1112], ["C", 0.5, 0.3333, 0.1112], ["C", 0.6667, 0.6667, 0.1112], ["C", 0.8333, 0.0, 0.1112], ["C", 0.6667, 0.1667, 0.1112], ["C", 0.8333, 0.5, 0.1112], ["C", 0.0, 0.8333, 0.1112], ["C", 0.0, 0.3333, 0.1112], ["Si", 0.1667, 0.6667, 0.1483], ["Si", 0.3333, 0.0, 0.1483], ["Si", 0.1667, 0.1667, 0.1483], ["Si", 0.3333, 0.5, 0.1483], ["Si", 0.5, 0.8333, 0.1483], ["Si", 0.5, 0.3333, 0.1483], ["Si", 0.6667, 0.6667, 0.1483], ["Si", 0.8333, 0.0, 0.1483], ["Si", 0.6667, 0.1667, 0.1483], ["Si", 0.8333, 0.5, 0.1483], ["Si", 0.0, 0.8333, 0.1483], ["Si", 0.0, 0.3333, 0.1483], ["C", 1.0, 0.5, 0.1605], ["C", 0.1667, 0.8333, 0.1605], ["C", 0.0, 0.0, 0.1605], ["C", 0.1667, 0.3333, 0.1605], ["C", 0.3333, 0.6667, 0.1605], ["C", 0.3333, 0.1667, 0.1605], ["C", 0.5, 0.5, 0.1605], ["C", 0.6667, 0.8333, 0.1605], ["C", 0.5, 1.0, 0.1605], ["C", 0.6667, 0.3333, 0.1605], ["C", 0.8333, 0.6667, 0.1605], ["C", 0.8333, 0.1667, 0.1605], ["Si", 1.0, 0.5, 0.1977], ["Si", 0.1667, 0.8333, 0.1977], ["Si", 0.0, 0.0, 0.1977], ["Si", 0.1667, 0.3333, 0.1977], ["Si", 0.3333, 0.6667, 0.1977], ["Si", 0.3333, 0.1667, 0.1977], ["Si", 0.5, 0.5, 0.1977], ["Si", 0.6667, 0.8333, 0.1977], ["Si", 0.5, 1.0, 0.1977], ["Si", 0.6667, 0.3333, 0.1977], ["Si", 0.8333, 0.6667, 0.1977], ["Si", 0.8333, 0.1667, 0.1977], ["C", 0.1667, 0.6667, 0.2101], ["C", 0.3333, 0.0, 0.2101], ["C", 0.1667, 0.1667, 0.2101], ["C", 0.3333, 0.5, 0.2101], ["C", 0.5, 0.8333, 0.2101], ["C", 0.5, 0.3333, 0.2101], ["C", 0.6667, 0.6667, 0.2101], ["C", 0.8333, 0.0, 0.2101], ["C", 0.6667, 0.1667, 0.2101], ["C", 0.8333, 0.5, 0.2101], ["C", 0.0, 0.8333, 0.2101], ["C", 0.0, 0.3333, 0.2101], ["H", 0.1667, 0.6667, 0.2311], ["H", 0.3333, 0.0, 0.2311], ["H", 0.1667, 0.1667, 0.2311], ["H", 0.3333, 0.5, 0.2311], ["H", 0.5, 0.8333, 0.2311], ["H", 0.5, 0.3333, 0.2311], ["H", 0.6667, 0.6667, 0.2311], ["H", 0.8333, 0.0, 0.2311], ["H", 0.6667, 0.1667, 0.2311], ["H", 0.8333, 0.5, 0.2311], ["H", 0.0, 0.8333, 0.2311], ["H", 0.0, 0.3333, 0.2311], ["Sr", 0.5009, 0.1737, 0.9348], ["Sr", 0.1448, 0.218, 0.8816], ["Sr", 0.9751, 0.9555, 0.8329], ["O", 0.9335, 0.3901, 0.739], ["Sr", 0.1115, 0.9513, 0.9314], ["O", 0.9859, 0.4964, 0.9678], ["Sr", 0.8568, 0.1171, 0.6517], ["Sr", 0.6382, 0.5183, 0.7174], ["O", 0.6724, 0.8396, 0.5705], ["O", 0.6859, 0.4916, 0.6103], ["O", 0.1266, 0.4057, 0.827], ["O", 0.0179, 0.7011, 0.6327], ["Ga", 0.2759, 0.3622, 0.8309], ["O", 0.1701, 0.8317, 0.9661], ["Sr", 0.2847, 0.9126, 0.795], ["O", 0.6342, 0.9879, 0.6203], ["O", 0.9257, 0.8381, 0.7399], ["Sr", 0.0841, 0.3956, 0.7775], ["Sr", 0.8153, 0.722, 0.7822], ["O", 0.9857, 0.511, 0.5714], ["O", 0.5539, 0.2341, 0.727], ["O", 0.8522, 0.6797, 0.832], ["Sr", 0.7408, 0.0388, 0.796], ["Sr", 0.903, 0.3157, 0.9033], ["O", 0.6742, 0.0787, 0.919], ["O", 0.2016, 0.1505, 0.7428], ["Sr", 0.2435, 0.6048, 0.8695], ["Ga", 0.52, 0.374, 0.5883], ["O", 0.6527, 0.3302, 0.5692], ["O", 0.2634, 0.8869, 0.7026], ["O", 0.7834, 0.3364, 0.6522], ["Sr", 0.2622, 0.9823, 0.8705], ["Sr", 0.8128, 0.3405, 0.604], ["O", 0.884, 0.1355, 0.8566], ["O", 0.7319, 0.7993, 0.6582], ["O", 0.3407, 0.6525, 0.6348], ["Sr", 0.4027, 0.3282, 0.7673], ["Sr", 0.1128, 0.9, 0.6643], ["O", 0.3772, 0.476, 0.8593], ["O", 0.1997, 0.4909, 0.6934], ["O", 0.5231, 0.9783, 0.7735], ["Ga", 0.829, 0.5071, 0.9525], ["O", 0.9576, 0.4568, 0.8616], ["O", 0.1661, 0.4441, 0.9079], ["O", 0.1752, 0.7871, 0.9007], ["O", 0.3153, 0.4787, 0.7461], ["O", 0.1653, 0.3228, 0.5702], ["Sr", 0.5954, 0.5876, 0.8325], ["Ga", 0.6678, 0.9977, 0.5855], ["O", 0.3113, 0.1673, 0.9075], ["Sr", 0.3199, 0.1438, 0.7048], ["O", 0.5622, 0.716, 0.9171], ["O", 0.3859, 0.4599, 0.802], ["Sr", 0.7735, 0.9383, 0.8948], ["Sr", 0.1718, 0.1509, 0.6011], ["Sr", 0.0546, 0.6837, 0.7302], ["O", 0.8371, 0.1645, 0.9691], ["Sr", 0.7674, 0.5914, 0.6538], ["Sr", 0.7196, 0.3053, 0.7656], ["Sr", 0.503, 0.9713, 0.7256], ["O", 0.9786, 0.1237, 0.9201], ["Sr", 0.3322, 0.8797, 0.6063], ["Ga", 0.0379, 0.0098, 0.7595], ["O", 0.1679, 0.8342, 0.571], ["Sr", 0.9328, 0.7172, 0.5905], ["O", 0.519, 0.517, 0.568], ["Ga", 0.0014, 0.1664, 0.954], ["Ga", 0.5358, 0.6894, 0.9511], ["O", 0.6739, 0.3421, 0.9677], ["Sr", 0.02, 0.6032, 0.819], ["Sr", 0.0608, 0.5355, 0.6584], ["O", 0.6745, 0.859, 0.9684], ["O", 0.8685, 0.588, 0.6961], ["Sr", 0.4289, 0.6928, 0.78], ["O", 0.3314, 0.1768, 0.966], ["O", 0.2311, 0.804, 0.838], ["O", 0.5191, 0.7356, 0.7127], ["O", 0.9915, 0.9725, 0.5715], ["O", 0.0527, 0.3281, 0.6326], ["O", 0.0687, 0.9315, 0.7896], ["Sr", 0.8194, 0.8986, 0.7024], ["O", 0.1567, 0.33, 0.968], ["O", 0.8232, 0.1628, 0.5712], ["Sr", 0.7688, 0.3104, 0.6995], ["O", 0.3603, 0.1934, 0.5708], ["O", 0.5098, 0.5191, 0.9668], ["O", 0.8411, 0.4937, 0.9179], ["O", 0.8339, 0.6657, 0.9675], ["O", 0.5111, 0.0084, 0.9682], ["O", 0.3966, 0.3697, 0.6161], ["Sr", 0.5265, 0.8303, 0.664], ["Sr", 0.1809, 0.6477, 0.9364], ["O", 0.51, 0.0006, 0.5702], ["O", 0.8515, 0.3087, 0.8069], ["Sr", 0.5353, 0.6594, 0.606], ["O", 0.2939, 0.0445, 0.6346], ["O", 0.7178, 0.0578, 0.6941], ["O", 0.3659, 0.6741, 0.9673], ["O", 0.9425, 0.115, 0.7652], ["O", 0.6612, 0.7928, 0.8042], ["O", 0.4808, 0.3819, 0.6802], ["Sr", 0.2814, 0.3926, 0.6562], ["Ga", 0.6691, 0.0187, 0.9518], ["O", 0.9976, 0.0072, 0.9691], ["Sr", 0.331, 0.3817, 0.9315], ["Sr", 0.0566, 0.2542, 0.721], ["Sr", 0.5156, 0.2589, 0.6438], ["O", 0.1792, 0.6684, 0.7774], ["O", 0.6601, 0.4913, 0.7644], ["Sr", 0.9316, 0.663, 0.8804], ["Sr", 0.174, 0.4983, 0.5978], ["Ga", 0.3468, 0.5757, 0.7158], ["O", 0.9927, 0.922, 0.8802], ["Ga", 0.934, 0.3068, 0.8394], ["O", 0.2182, 0.1706, 0.838], ["O", 0.0576, 0.102, 0.6828], ["O", 0.3547, 0.6806, 0.5714]]}, "structure_after_r2scan": {"lattice_angstrom": [[9.228, 5.328, 0.0], [-9.228, 5.328, 0.0], [0.0, 0.0, 50.939]], "sites_fractional": [["Si", 0.002, 0.5033, 0.5394], ["Si", 0.1708, 0.8336, 0.5389], ["Si", 0.9971, 0.9955, 0.5402], ["Si", 0.166, 0.3288, 0.5393], ["Si", 0.3356, 0.6673, 0.5397], ["Si", 0.3367, 0.1693, 0.5388], ["Si", 0.4958, 0.498, 0.5371], ["Si", 0.6675, 0.8357, 0.5379], ["Si", 0.4998, 0.9996, 0.5378], ["Si", 0.6602, 0.328, 0.5375], ["Si", 0.8315, 0.6649, 0.5296], ["Si", 0.8333, 0.1679, 0.5389], ["C", 0.1682, 0.6668, 0.5262], ["C", 0.3342, 0.0012, 0.5261], ["C", 0.1652, 0.162, 0.5266], ["C", 0.3309, 0.499, 0.5259], ["C", 0.5005, 0.8328, 0.5257], ["C", 0.4996, 0.3344, 0.5248], ["C", 0.665, 0.6676, 0.5255], ["C", 0.8345, 0.0013, 0.5263], ["C", 0.6671, 0.1661, 0.5255], ["C", 0.8314, 0.4968, 0.5258], ["C", 0.0007, 0.8318, 0.5258], ["C", 0.9998, 0.3344, 0.527], ["Si", 0.1677, 0.6664, 0.4892], ["Si", 0.3337, 0.0001, 0.489], ["Si", 0.1662, 0.1658, 0.4894], ["Si", 0.3319, 0.4993, 0.4891], ["Si", 0.4998, 0.8334, 0.4889], ["Si", 0.4988, 0.3326, 0.4884], ["Si", 0.6655, 0.6671, 0.4876], ["Si", 0.8339, 0.0013, 0.4891], ["Si", 0.6664, 0.166, 0.4887], ["Si", 0.8332, 0.4986, 0.4879], ["Si", 0.0012, 0.8341, 0.488], ["Si", 0.0004, 0.3336, 0.4894], ["C", 0.1667, 0.5, 0.4763], ["C", 0.3333, 0.8333, 0.4763], ["C", 0.1667, 1.0, 0.4763], ["C", 0.3333, 0.3333, 0.4763], ["C", 0.5, 0.6667, 0.4763], ["C", 0.5, 0.1667, 0.4763], ["C", 0.6667, 0.5, 0.4763], ["C", 0.8333, 0.8333, 0.4763], ["C", 0.6667, 1.0, 0.4763], ["C", 0.8333, 0.3333, 0.4763], ["C", 0.0, 0.6667, 0.4763], ["C", 0.0, 0.1667, 0.4763], ["Si", 0.1667, 0.5, 0.4391], ["Si", 0.3333, 0.8333, 0.4391], ["Si", 0.1667, 1.0, 0.4391], ["Si", 0.3333, 0.3333, 0.4391], ["Si", 0.5, 0.6667, 0.4391], ["Si", 0.5, 0.1667, 0.4391], ["Si", 0.6667, 0.5, 0.4391], ["Si", 0.8333, 0.8333, 0.4391], ["Si", 0.6667, 1.0, 0.4391], ["Si", 0.8333, 0.3333, 0.4391], ["Si", 0.0, 0.6667, 0.4391], ["Si", 0.0, 0.1667, 0.4391], ["C", 0.1667, 0.6667, 0.4267], ["C", 0.3333, 0.0, 0.4267], ["C", 0.1667, 0.1667, 0.4267], ["C", 0.3333, 0.5, 0.4267], ["C", 0.5, 0.8333, 0.4267], ["C", 0.5, 0.3333, 0.4267], ["C", 0.6667, 0.6667, 0.4267], ["C", 0.8333, 0.0, 0.4267], ["C", 0.6667, 0.1667, 0.4267], ["C", 0.8333, 0.5, 0.4267], ["C", 0.0, 0.8333, 0.4267], ["C", 0.0, 0.3333, 0.4267], ["Si", 0.1667, 0.6667, 0.3897], ["Si", 0.3333, 0.0, 0.3897], ["Si", 0.1667, 0.1667, 0.3897], ["Si", 0.3333, 0.5, 0.3897], ["Si", 0.5, 0.8333, 0.3897], ["Si", 0.5, 0.3333, 0.3897], ["Si", 0.6667, 0.6667, 0.3897], ["Si", 0.8333, 0.0, 0.3897], ["Si", 0.6667, 0.1667, 0.3897], ["Si", 0.8333, 0.5, 0.3897], ["Si", 0.0, 0.8333, 0.3897], ["Si", 0.0, 0.3333, 0.3897], ["C", 1.0, 0.5, 0.3774], ["C", 0.1667, 0.8333, 0.3774], ["C", 0.0, 0.0, 0.3774], ["C", 0.1667, 0.3333, 0.3774], ["C", 0.3333, 0.6667, 0.3774], ["C", 0.3333, 0.1667, 0.3774], ["C", 0.5, 0.5, 0.3774], ["C", 0.6667, 0.8333, 0.3774], ["C", 0.5, 1.0, 0.3774], ["C", 0.6667, 0.3333, 0.3774], ["C", 0.8333, 0.6667, 0.3774], ["C", 0.8333, 0.1667, 0.3774], ["Si", 1.0, 0.5, 0.3403], ["Si", 0.1667, 0.8333, 0.3403], ["Si", 0.0, 0.0, 0.3403], ["Si", 0.1667, 0.3333, 0.3403], ["Si", 0.3333, 0.6667, 0.3403], ["Si", 0.3333, 0.1667, 0.3403], ["Si", 0.5, 0.5, 0.3403], ["Si", 0.6667, 0.8333, 0.3403], ["Si", 0.5, 1.0, 0.3403], ["Si", 0.6667, 0.3333, 0.3403], ["Si", 0.8333, 0.6667, 0.3403], ["Si", 0.8333, 0.1667, 0.3403], ["C", 0.1667, 0.6667, 0.3279], ["C", 0.3333, 0.0, 0.3279], ["C", 0.1667, 0.1667, 0.3279], ["C", 0.3333, 0.5, 0.3279], ["C", 0.5, 0.8333, 0.3279], ["C", 0.5, 0.3333, 0.3279], ["C", 0.6667, 0.6667, 0.3279], ["C", 0.8333, 0.0, 0.3279], ["C", 0.6667, 0.1667, 0.3279], ["C", 0.8333, 0.5, 0.3279], ["C", 0.0, 0.8333, 0.3279], ["C", 0.0, 0.3333, 0.3279], ["H", 0.1667, 0.6667, 0.3069], ["H", 0.3333, 0.0, 0.3069], ["H", 0.1667, 0.1667, 0.3069], ["H", 0.3333, 0.5, 0.3069], ["H", 0.5, 0.8333, 0.3069], ["H", 0.5, 0.3333, 0.3069], ["H", 0.6667, 0.6667, 0.3069], ["H", 0.8333, 0.0, 0.3069], ["H", 0.6667, 0.1667, 0.3069], ["H", 0.8333, 0.5, 0.3069], ["H", 0.0, 0.8333, 0.3069], ["H", 0.0, 0.3333, 0.3069], ["Si", 0.9972, 0.4993, 0.9998], ["Si", 0.1684, 0.8328, 0.9975], ["Si", 0.0017, 0.9997, 0.001], ["Si", 0.1662, 0.3327, 0.0004], ["Si", 0.3386, 0.6671, 0.9996], ["Si", 0.3317, 0.1681, 0.998], ["Si", 0.5012, 0.5, 0.9995], ["Si", 0.6695, 0.8382, 0.0016], ["Si", 0.4979, 0.0003, 0.0008], ["Si", 0.6649, 0.3331, 0.0003], ["Si", 0.8348, 0.6681, 0.9991], ["Si", 0.8333, 0.1684, 0.0021], ["C", 0.1687, 0.6657, 0.0109], ["C", 0.332, 0.0008, 0.0114], ["C", 0.1671, 0.1674, 0.0125], ["C", 0.334, 0.499, 0.012], ["C", 0.5011, 0.8349, 0.0128], ["C", 0.4991, 0.3337, 0.0118], ["C", 0.6678, 0.669, 0.0116], ["C", 0.835, 0.0019, 0.0132], ["C", 0.666, 0.1671, 0.0127], ["C", 0.8322, 0.5007, 0.0124], ["C", 0.0014, 0.8327, 0.0116], ["C", 0.0002, 0.3346, 0.0124], ["Si", 0.1671, 0.6666, 0.0487], ["Si", 0.3325, 0.0001, 0.0487], ["Si", 0.1673, 0.1668, 0.0493], ["Si", 0.3332, 0.4993, 0.0492], ["Si", 0.4997, 0.8333, 0.0496], ["Si", 0.4994, 0.3332, 0.049], ["Si", 0.6669, 0.6669, 0.0492], ["Si", 0.8335, 0.0001, 0.05], ["Si", 0.6663, 0.1669, 0.0497], ["Si", 0.8331, 0.5004, 0.0493], ["Si", 0.0006, 0.833, 0.0489], ["Si", 0.0002, 0.3338, 0.0496], ["C", 0.1667, 0.5, 0.0617], ["C", 0.3333, 0.8333, 0.0617], ["C", 0.1667, 1.0, 0.0617], ["C", 0.3333, 0.3333, 0.0617], ["C", 0.5, 0.6667, 0.0617], ["C", 0.5, 0.1667, 0.0617], ["C", 0.6667, 0.5, 0.0617], ["C", 0.8333, 0.8333, 0.0617], ["C", 0.6667, 1.0, 0.0617], ["C", 0.8333, 0.3333, 0.0617], ["C", 0.0, 0.6667, 0.0617], ["C", 0.0, 0.1667, 0.0617], ["Si", 0.1667, 0.5, 0.0989], ["Si", 0.3333, 0.8333, 0.0989], ["Si", 0.1667, 1.0, 0.0989], ["Si", 0.3333, 0.3333, 0.0989], ["Si", 0.5, 0.6667, 0.0989], ["Si", 0.5, 0.1667, 0.0989], ["Si", 0.6667, 0.5, 0.0989], ["Si", 0.8333, 0.8333, 0.0989], ["Si", 0.6667, 1.0, 0.0989], ["Si", 0.8333, 0.3333, 0.0989], ["Si", 0.0, 0.6667, 0.0989], ["Si", 0.0, 0.1667, 0.0989], ["C", 0.1667, 0.6667, 0.1112], ["C", 0.3333, 0.0, 0.1112], ["C", 0.1667, 0.1667, 0.1112], ["C", 0.3333, 0.5, 0.1112], ["C", 0.5, 0.8333, 0.1112], ["C", 0.5, 0.3333, 0.1112], ["C", 0.6667, 0.6667, 0.1112], ["C", 0.8333, 0.0, 0.1112], ["C", 0.6667, 0.1667, 0.1112], ["C", 0.8333, 0.5, 0.1112], ["C", 0.0, 0.8333, 0.1112], ["C", 0.0, 0.3333, 0.1112], ["Si", 0.1667, 0.6667, 0.1483], ["Si", 0.3333, 0.0, 0.1483], ["Si", 0.1667, 0.1667, 0.1483], ["Si", 0.3333, 0.5, 0.1483], ["Si", 0.5, 0.8333, 0.1483], ["Si", 0.5, 0.3333, 0.1483], ["Si", 0.6667, 0.6667, 0.1483], ["Si", 0.8333, 0.0, 0.1483], ["Si", 0.6667, 0.1667, 0.1483], ["Si", 0.8333, 0.5, 0.1483], ["Si", 0.0, 0.8333, 0.1483], ["Si", 0.0, 0.3333, 0.1483], ["C", 1.0, 0.5, 0.1605], ["C", 0.1667, 0.8333, 0.1605], ["C", 0.0, 0.0, 0.1605], ["C", 0.1667, 0.3333, 0.1605], ["C", 0.3333, 0.6667, 0.1605], ["C", 0.3333, 0.1667, 0.1605], ["C", 0.5, 0.5, 0.1605], ["C", 0.6667, 0.8333, 0.1605], ["C", 0.5, 1.0, 0.1605], ["C", 0.6667, 0.3333, 0.1605], ["C", 0.8333, 0.6667, 0.1605], ["C", 0.8333, 0.1667, 0.1605], ["Si", 1.0, 0.5, 0.1977], ["Si", 0.1667, 0.8333, 0.1977], ["Si", 0.0, 0.0, 0.1977], ["Si", 0.1667, 0.3333, 0.1977], ["Si", 0.3333, 0.6667, 0.1977], ["Si", 0.3333, 0.1667, 0.1977], ["Si", 0.5, 0.5, 0.1977], ["Si", 0.6667, 0.8333, 0.1977], ["Si", 0.5, 1.0, 0.1977], ["Si", 0.6667, 0.3333, 0.1977], ["Si", 0.8333, 0.6667, 0.1977], ["Si", 0.8333, 0.1667, 0.1977], ["C", 0.1667, 0.6667, 0.2101], ["C", 0.3333, 0.0, 0.2101], ["C", 0.1667, 0.1667, 0.2101], ["C", 0.3333, 0.5, 0.2101], ["C", 0.5, 0.8333, 0.2101], ["C", 0.5, 0.3333, 0.2101], ["C", 0.6667, 0.6667, 0.2101], ["C", 0.8333, 0.0, 0.2101], ["C", 0.6667, 0.1667, 0.2101], ["C", 0.8333, 0.5, 0.2101], ["C", 0.0, 0.8333, 0.2101], ["C", 0.0, 0.3333, 0.2101], ["H", 0.1667, 0.6667, 0.2311], ["H", 0.3333, 0.0, 0.2311], ["H", 0.1667, 0.1667, 0.2311], ["H", 0.3333, 0.5, 0.2311], ["H", 0.5, 0.8333, 0.2311], ["H", 0.5, 0.3333, 0.2311], ["H", 0.6667, 0.6667, 0.2311], ["H", 0.8333, 0.0, 0.2311], ["H", 0.6667, 0.1667, 0.2311], ["H", 0.8333, 0.5, 0.2311], ["H", 0.0, 0.8333, 0.2311], ["H", 0.0, 0.3333, 0.2311], ["Sr", 0.4897, 0.1615, 0.9352], ["Sr", 0.126, 0.1904, 0.8825], ["Sr", 0.9386, 0.9213, 0.8344], ["O", 0.8849, 0.3495, 0.7349], ["Sr", 0.0913, 0.9288, 0.9318], ["O", 0.9788, 0.4901, 0.9676], ["Sr", 0.838, 0.0921, 0.649], ["Sr", 0.6175, 0.5168, 0.7152], ["O", 0.6693, 0.8372, 0.5704], ["O", 0.7009, 0.5164, 0.605], ["O", 0.0992, 0.3459, 0.82], ["O", 0.9989, 0.6376, 0.632], ["Ga", 0.2499, 0.3131, 0.8303], ["O", 0.1694, 0.827, 0.9659], ["Sr", 0.2293, 0.8708, 0.7934], ["O", 0.6162, 0.9625, 0.6195], ["O", 0.8754, 0.7968, 0.7403], ["Sr", 0.0321, 0.3491, 0.7734], ["Sr", 0.7586, 0.6776, 0.7838], ["O", 0.9905, 0.512, 0.5711], ["O", 0.502, 0.1526, 0.7313], ["O", 0.8168, 0.6418, 0.8342], ["Sr", 0.69, 0.9935, 0.7973], ["Sr", 0.8852, 0.2924, 0.9036], ["O", 0.6583, 0.0578, 0.919], ["O", 0.1519, 0.1192, 0.7442], ["Sr", 0.2163, 0.5785, 0.8713], ["Ga", 0.5238, 0.3706, 0.5878], ["O", 0.6499, 0.3213, 0.5693], ["O", 0.2317, 0.8363, 0.704], ["O", 0.7608, 0.2968, 0.651], ["Sr", 0.2369, 0.9501, 0.8696], ["Sr", 0.8174, 0.3533, 0.6028], ["O", 0.8635, 0.0995, 0.8559], ["O", 0.696, 0.7495, 0.6544], ["O", 0.3427, 0.618, 0.6354], ["Sr", 0.3721, 0.3046, 0.7659], ["Sr", 0.0885, 0.8412, 0.6638], ["O", 0.3229, 0.4255, 0.8606], ["O", 0.1717, 0.426, 0.6955], ["O", 0.4618, 0.9004, 0.7761], ["Ga", 0.8186, 0.4951, 0.9526], ["O", 0.9489, 0.4191, 0.8602], ["O", 0.1472, 0.4227, 0.9099], ["O", 0.1541, 0.7502, 0.8993], ["O", 0.2912, 0.4735, 0.7518], ["O", 0.1631, 0.3171, 0.5707], ["Sr", 0.5637, 0.5588, 0.8401], ["Ga", 0.6635, 0.9943, 0.585], ["O", 0.292, 0.1395, 0.9075], ["Sr", 0.2769, 0.0916, 0.7073], ["O", 0.5447, 0.6866, 0.9168], ["O", 0.3937, 0.4163, 0.8061], ["Sr", 0.7555, 0.9133, 0.8963], ["Sr", 0.1707, 0.1388, 0.6004], ["Sr", 0.0078, 0.6441, 0.7314], ["O", 0.8333, 0.1603, 0.9688], ["Sr", 0.7299, 0.5378, 0.6513], ["Sr", 0.6841, 0.2707, 0.7646], ["Sr", 0.4681, 0.9124, 0.7286], ["O", 0.9596, 0.1045, 0.9207], ["Sr", 0.3285, 0.852, 0.6034], ["Ga", 0.9838, 0.9713, 0.7597], ["O", 0.1681, 0.836, 0.5703], ["Sr", 0.9404, 0.7172, 0.5916], ["O", 0.503, 0.5065, 0.5688], ["Ga", 0.9981, 0.1622, 0.9539], ["Ga", 0.5302, 0.6796, 0.9515], ["O", 0.6665, 0.3328, 0.968], ["Sr", 0.9755, 0.5596, 0.8192], ["Sr", 0.0272, 0.4816, 0.6618], ["O", 0.6712, 0.8516, 0.9679], ["O", 0.8432, 0.5735, 0.6939], ["Sr", 0.365, 0.6432, 0.7908], ["O", 0.3296, 0.1758, 0.9663], ["O", 0.2027, 0.7622, 0.8362], ["O", 0.4862, 0.6753, 0.7087], ["O", 0.9871, 0.9681, 0.5715], ["O", 0.0547, 0.303, 0.6343], ["O", 0.0101, 0.8924, 0.7901], ["Sr", 0.8027, 0.8514, 0.6978], ["O", 0.1534, 0.3259, 0.9677], ["O", 0.82, 0.1617, 0.5717], ["Sr", 0.7031, 0.2651, 0.6987], ["O", 0.3597, 0.1904, 0.5705], ["O", 0.5052, 0.5109, 0.9669], ["O", 0.8129, 0.4654, 0.9179], ["O", 0.8327, 0.6602, 0.9668], ["O", 0.5081, 0.0041, 0.9685], ["O", 0.4147, 0.3384, 0.6189], ["Sr", 0.5056, 0.7986, 0.6643], ["Sr", 0.1757, 0.6339, 0.9376], ["O", 0.5069, 0.9984, 0.57], ["O", 0.8153, 0.2682, 0.807], ["Sr", 0.5558, 0.664, 0.6071], ["O", 0.2618, 0.9907, 0.6332], ["O", 0.7142, 0.0313, 0.6932], ["O", 0.3645, 0.6704, 0.9675], ["O", 0.8791, 0.0689, 0.7635], ["O", 0.6169, 0.7542, 0.8104], ["O", 0.4789, 0.3237, 0.6814], ["Sr", 0.2913, 0.3802, 0.6562], ["Ga", 0.6647, 0.0125, 0.9524], ["O", 0.9965, 0.0046, 0.969], ["Sr", 0.3269, 0.3723, 0.9313], ["Sr", 0.984, 0.1887, 0.717], ["Sr", 0.4861, 0.1895, 0.643], ["O", 0.108, 0.6196, 0.7774], ["O", 0.6311, 0.4577, 0.7594], ["Sr", 0.9109, 0.6331, 0.881], ["Sr", 0.1701, 0.4868, 0.5992], ["Ga", 0.3096, 0.5335, 0.7185], ["O", 0.9687, 0.888, 0.8819], ["Ga", 0.9172, 0.2674, 0.8373], ["O", 0.1928, 0.1232, 0.8392], ["O", 0.0316, 0.0374, 0.6829], ["O", 0.3434, 0.6737, 0.5715]]}, "definitions": "The barrier for holes is the channel's valence edge less the insulator's, and that for electrons is the insulator's conduction edge less the channel's. By our own rule, the glass's valence edge passes over one filled level for every 20 anions, which in oxides usually puts it 0.2 to 0.7 eV under the highest, and with nitrogen can put it further. Its conduction edge passes over up to as many empty levels that are spread over fewer than ten atoms.", "run_times": ["r²SCAN and HSE06 on the channel's crystal (8 atoms): 8 s on 16 vCPUs (Intel Xeon).", "melt, quench and vibrations of the glass with PET-MAD, 6 runs (105 atoms): 893 to 1,102 s each on 4 vCPUs (Intel Xeon).", "r²SCAN relaxation of the glass in the DFT code, 6 runs (105 atoms): 218 to 1,026 s each on 16 vCPUs (AMD EPYC, Intel Xeon).", "levels of the glass in the DFT code, once with HSE06 and twice with dielectric-dependent PBE0, 6 runs (105 atoms): 421 to 1,107 s each on 16 vCPUs (AMD EPYC, Intel Xeon).", "melt and quench of the insulator on the channel with PET-MAD, 10 runs (285 atoms): 1,102 to 1,656 s each on 16 vCPUs (AMD EPYC).", "r²SCAN relaxation of the stack in the DFT code, 10 runs (381 atoms): 275 to 847 s each on 16 vCPUs (AMD EPYC, Intel Xeon)."]}